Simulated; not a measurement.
{"formula": "Ca4FeO5", "space_group": "C2/m", "property": "effective masses", "method": {"name": "r²SCAN+U without spin–orbit coupling or phonons, as the bare bands' conductivity masses, averaged over each edge's carriers at 300 K", "program": "The DFT code and BoltzTraP2 26.3.1"}, "notes": ["A carrier's mass is the harmonic mean over directions.", "The distance to the next band is the least at one k-point, among the states within 0.1 eV of the edge.", "The moments are held in their order, which a real crystal may have lost at 300 K. Another order, even of nearly the same energy, can halve or double a heavy mass.", "Values are capped at 50 mₑ. A heavier mass is only rough, and the interpolation's noise can make it far too light.", "The magnetic cell is 4 times as large as the crystal's primitive cell. That folds the bands, so the next band can be the same one, brought from another wavevector.", "These masses can depend strongly on the U, and with the same U two codes differed by a quarter in one of our tests. Real carriers in such a crystal may hop as small polarons, which are left out.", "The remaining notes are on the crystal's structure and ground state.", "In our tests on oxides, the gap in r²SCAN with a U missed measured ones by 0.5 eV on average, and was about as often too wide as too narrow.", "r²SCAN+U can choose the wrong magnetic order, or give one to a crystal that really has none.", "With a U, an order of the d orbitals can distort a crystal far more than it really does."], "caution": "Some of these results are doubtful; see the notes after them.", "values": {"electron_mass_mₑ": 1.0, "electron_masses_by_direction_mₑ": {"at 6° from [10−1]": 0.74, "at 20° from [101]": 1.0, "along b": 1.7}, "electron_density_of_states_mass_mₑ": 1.5, "effective_density_of_conduction_states_at_300_K_per_cm3": 4.5e+19, "distance_to_the_next_conduction_band_of_its_spin_eV": 0.25, "hole_mass_mₑ": 35, "hole_masses_by_direction_mₑ": {"at 5° from the normal to the ab plane": 20, "along b": 31, "at 5° from a": "over 50"}, "hole_density_of_states_mass_mₑ": 18, "effective_density_of_valence_states_at_300_K_per_cm3": 2e+21, "distance_to_the_next_valence_band_of_its_spin_eV": 0.0}, "structure": {"cell": {"a": 10.411, "b": 4.744, "c": 7.349, "beta": 134.12}, "sites": [["Ca", "4i", 0.2062, 0, 0.6062], ["Ca", "4i", 0.4005, 0, 0.1975], ["Fe", "2a", 0, 0, 0], ["O", "2b", 0, 0.5, 0], ["O", "4i", 0.0908, 0, 0.8128], ["O", "4i", 0.299, 0, 0.3966]], "relaxed_in": "r²SCAN+U (U = 2.5 eV on Fe)", "starting_structure": "a calculated one from the Alexandria database"}, "ground_state": {"method": "r²SCAN+U", "program": "dft", "energy_above_hull_meV_per_atom": 36, "magnetic_order": "antiferromagnetic"}, "notes_on_the_results": {"notes": ["Holes: 20.2 mₑ at 5° from the normal to the ab plane, 30.6 along b and 280 at 5° from a, with a harmonic mean of 35.0. Their density-of-states mass, with all bands and valleys, is 18.2 mₑ. At the edge's own wavevector, the next band of its spin lies 0.05 eV lower. Among the states within 0.1 eV of the edge, that vertical distance falls to zero.", "The remaining notes are on the crystal's structure and ground state.", "The crystal's relaxation began in space group I4 with 10 atoms in the primitive cell, and didn't keep that symmetry.", "The lowest calculated mixture of competing phases rests on the fitted energy of Fe, with which that metal's compounds are usually off by 0.1 eV for each of its atoms, and seldom by over 0.3. Alloys and other metal-rich compounds of Fe are left out in r²SCAN+U, and one of them might lower the mixture."], "on_the_method": {"known_error": "We have no test on magnets or on bands as narrow as its holes', whose masses depend strongly on the functional and the U, and whose real carriers often hop as small polarons."}}, "run_times": {"this_property": ["r²SCAN+U single point with band energies, 5 runs (40 atoms, 96 k-points, spin-polarised): from 1.8 min (bands at 32 k-points) to 8.4 min (bands at 320 k-points) on 16 vCPUs (AMD EPYC), summing to 32 min.", "BoltzTraP2, band interpolation and Boltzmann transport (40 atoms, 10 bands, 478 irreducible k-points): 5 s on 4 vCPUs (AMD EPYC).", "Together these used 8.6 vCPU-hours."]}}